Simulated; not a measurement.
{"formula": "HfSnO4", "space_group": "I-4m2", "property": "Raman spectrum", "method": {"name": "harmonic modes at Γ, from force constants, Born charges and Raman tensors by perturbation theory in r²SCAN, with Placzek's formula for a powder's areas at 532 nm and 300 K, off resonance", "program": "The DFT code, with our own scripts for the modes, their symmetries and their areas", "known_error": "In our tests on 40 insulators, half of 110 measured Raman lines were met within 1.4%, and nine in ten within 7%; the line of largest area was the one that is measured strongest in 8 of 10 crystals (whose spectra we took from memory), and no efficiency was set against a measured one."}, "notes": ["Strongest means of largest area. Widths aren't calculated, and a narrow line may stand taller.", "Only a few kinds of bond are examined in naming a mode's motion, so it may also stretch others.", "Stability away from Γ wasn't calculated.", "The values leave out spin–orbit coupling.", "The remaining notes are on the crystal's structure and ground state.", "The gap in r²SCAN is typically 20 to 30% too narrow, by our tests."], "caution": "Some of these results are doubtful; see the notes after them.", "structure": {"cell": {"a": 3.962, "c": 10.615}, "sites": [["Hf", "2a", 0, 0, 0], ["Sn", "2c", 0, 0.5, 0.25], ["O", "4e", 0, 0, 0.202], ["O", "4f", 0, 0.5, 0.0521]], "relaxed_in": "r²SCAN", "starting_structure": "a calculated one from the Alexandria database"}, "values": {"lines_allowed_by_symmetry": 10, "strongest_line_cm-1": 539, "strongest_line_percent_of_area": 25, "strongest_line_efficiency_1e-9_per_cm_per_sr": 84, "total_efficiency_1e-9_per_cm_per_sr": 330, "lines": [{"frequency_cm-1": 132, "symmetry": "E", "area_percent_of_strongest": 77, "kinetic_energy_and_motion": "Sn 47%, Hf 38%, O 15%"}, {"frequency_cm-1": 193, "symmetry": "E", "area_percent_of_strongest": 6, "kinetic_energy_and_motion": "O 88%"}, {"frequency_cm-1": 258, "symmetry": "B2", "area_percent_of_strongest": 33, "kinetic_energy_and_motion": "Sn 52%, Hf 46%"}, {"frequency_cm-1": 273, "symmetry": "E", "area_percent_of_strongest": 2, "kinetic_energy_and_motion": "O 88%"}, {"frequency_cm-1": 401, "symmetry": "B2", "area_percent_of_strongest": 8, "kinetic_energy_and_motion": "O 81%; stretches Hf–O and Sn–O"}, {"frequency_cm-1": 510, "symmetry": "A1", "area_percent_of_strongest": 68, "kinetic_energy_and_motion": "O 100%; stretches Hf–O and Sn–O"}, {"frequency_cm-1": 534, "symmetry": "B2", "area_percent_of_strongest": 6, "kinetic_energy_and_motion": "O 99%; stretches Sn–O"}, {"frequency_cm-1": 539, "symmetry": "E", "area_percent_of_strongest": 76, "kinetic_energy_and_motion": "O 93%; stretches Hf–O"}, {"frequency_cm-1": 539, "symmetry": "A1", "area_percent_of_strongest": 100, "kinetic_energy_and_motion": "O 100%; stretches Sn–O and Hf–O"}, {"frequency_cm-1": 721, "symmetry": "E", "area_percent_of_strongest": 19, "kinetic_energy_and_motion": "O 97%; stretches Sn–O"}], "optical_modes_by_where_symmetry_allows_them": {"Raman": "2A1", "Raman and infrared": "3B2 + 5E"}, "mean_electronic_permittivity": 3.81}, "ground_state": {"method": "r²SCAN", "program": "dft", "energy_above_hull_meV_per_atom": 75, "magnetic_order": "none"}, "notes_on_the_results": {"notes": ["The line at 132 cm⁻¹ is 77% as strong as the strongest, so the calculation's error could make them change places.", "A spectrum might not resolve the strongest and the line at 538.6 cm⁻¹. As one line, they would have an efficiency of 147 × 10⁻⁹ per cm and steradian, but only vibrations that symmetry makes equal count as one line here.", "In the vibration at 539 cm⁻¹, with the largest move of an atom taken as 0.1 Å, the first-order changes of length include +0.02 to +0.10 Å for Sn–O (2.05 to 2.10 Å long, and changing most at 2.10) and −0.09 to −0.03 Å for Hf–O (2.06 to 2.14 Å long, and changing most at 2.14).", "For the three strongest lines, the sites with at least 15% of the kinetic energy are: O2 (55%) and O1 (45%) in the A1 line at 539 cm⁻¹; Sn (47%) and Hf (38%) in the E line at 132 cm⁻¹; O2 (71%) and O1 (22%) in the E line at 539 cm⁻¹. An element's sites are numbered in the structure's order.", "Polar modes are given at their transverse frequencies, with only the Raman area that is scattered within about 15 cm⁻¹ of those. Their longitudinal and oblique waves scatter at other frequencies, up to 763 cm⁻¹, and are left out of the lines, the total and the shares.", "The remaining notes are on the crystal's structure and ground state.", "Another structure of this formula, one from Alexandria in space group I4_1md, lies 26 meV per atom below the crystal."]}, "run_times": {"this_property": ["r²SCAN DFPT Γ-point phonons, permittivity and Born charges with their ground state (6 atoms, 128 k-points, further k-points of its own for the field's response): 40 s on 4 vCPUs (AMD EPYC).", "r²SCAN DFPT Raman tensors and χ⁽²⁾ with their ground state (6 atoms, 4×4×4 k-mesh, 6×6×6 k-mesh for the density and further k-points of its own for the field's response): 20 s on 16 vCPUs (AMD EPYC).", "Together these used 8.0 vCPU-minutes."]}}